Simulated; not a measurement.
{"formula": "Ba3Bi2WO9", "space_group": "P-3c1", "property": "band gap", "method": {"name": "HSE06, without phonons or spin–orbit coupling, but for the values that name the coupling", "program": "dft", "known_error": "In our tests on 25 oxides of early transition metals to which it gave 2 to 4 eV, HSE06 missed the measured gap, mostly an edge of absorption, by 0.4 eV on average, and was usually too wide."}, "notes": ["The change that spin–orbit coupling makes to the gap is from HSE06 made self-consistent with it."], "values": {"band_gap_eV": 2.76, "gap_type": "direct", "valence_top_at": "Γ", "conduction_bottom_at": "Γ", "least_direct_gap_eV": 2.76, "band_gap_with_spin_orbit_eV": 1.89, "least_direct_gap_with_spin_orbit_eV": 1.89}, "structure": {"cell": {"a": 6.215, "c": 14.686}, "sites": [["Ba", "2a", 0, 0, 0.25], ["Ba", "4d", "1/3", "2/3", 0.0828], ["Bi", "4d", "1/3", "2/3", 0.3339], ["W", "2b", 0, 0, 0], ["O", "6f", 0.4427, 0, 0.25], ["O", "12g", 0.0646, 0.28, 0.9244]], "relaxed_in": "r²SCAN", "starting_structure": "a calculated one from the Open Quantum Materials Database"}, "ground_state": {"method": "r²SCAN", "program": "dft", "energy_above_hull_meV_per_atom": 33, "band_gap_eV": 2.17, "band_gap_with_spin_orbit_eV": 1.41, "magnetic_order": "none"}, "run_times": {"this_property": ["HSE06 single point with band energies (30 atoms, 36 k-points, bands at 3 k-points): 69 s on 16 vCPUs (AMD EPYC).", "HSE06 single point (30 atoms, 9 k-points): 14 s on 16 vCPUs (AMD EPYC).", "HSE06+SOC single point (30 atoms, 9 k-points): 42 s on 32 vCPUs (AMD EPYC).", "Together these used 45 vCPU-minutes."]}}